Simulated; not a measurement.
{"formula": "SrLaNb2O8", "space_group": "I-4", "property": "band gap", "method": {"name": "HSE06, without phonons or spin–orbit coupling", "program": "The DFT code, with its own PAW data", "known_error": "We have no test on such magnets, and in our tests on 44 magnetic insulators of 3d metals HSE06 missed the measured gap by 0.7 eV on average."}, "notes": ["The remaining notes are on the crystal's structure and ground state.", "r²SCAN can give a metal moments that are too large, or that the real one lacks, and can choose the wrong order."], "caution": "The crystal's structure or ground state is in some doubt; see the notes after the results.", "structure": {"cell": {"a": 5.439, "c": 11.588}, "sites": [["Sr", "2a", 0, 0, 0], ["La", "2c", 0, 0.5, 0.25], ["Nb", "2b", 0, 0, 0.5], ["Nb", "2d", 0, 0.5, 0.75], ["O", "8g", 0.1598, 0.2361, 0.4104], ["O", "8g", 0.1688, 0.7356, 0.836]], "relaxed_in": "r²SCAN", "starting_structure": "a calculated one from the Alexandria database"}, "values": {"band_gap_eV": 0.1, "gap_type": null, "least_direct_gap_eV": null, "sizes_of_the_largest_moments_within_atomic_spheres_μB": {"O": 0.37}}, "ground_state": {"method": "r²SCAN", "program": "dft", "energy_above_hull_meV_per_atom": 119, "band_gap_eV": 0.0, "magnetic_order": "ferromagnetic", "kind_of_order_is_decided_in_this_method": false}, "notes_on_the_results": {"notes": ["By itself the majority spin has a gap of 5.78 eV, and the minority spin one of 0.10.", "The band edges were sought over the whole zone, but the least direct gap wasn't.", "HSE06's state is the lowest that the DFT code found in a search among other orbitals, spin states and valences, in the ground state's cell and magnetic order.", "It lies 2.2 meV per atom below the state that HSE06 reaches without a search, which has no gap.", "Atoms of O whose moments are alike in size in r²SCAN, at about 0.12 μB, have from 0.05 to 0.37 μB in it.", "Its electrons have less symmetry than the structure, which wasn't relaxed in that state.", "A distortion would probably widen the gap.", "The search can miss a lower state, and doesn't try orders of the charges or orbitals that need a larger cell.", "The gap is from a k-mesh of 125 points, and changes by under 1% on one of 343.", "The remaining notes are on the crystal's structure and ground state.", "The magnetic order is undecided, since a rougher run with opposed spins, which are slight within the atomic spheres, ended near or below parallel spins and wasn't followed up.", "The ground state's Fermi level lies about 0.2 eV below a gap of about 4.6 eV, with 1 hole between them for every 12 atoms. The crystal's carriers and moments are those of holes in its anions' p bands. A functional without exact exchange spreads such holes too far, and so can a hybrid on the same symmetric structure. A real crystal would probably trap them, on single anions or in bonds between two, and not be a magnetic metal."]}, "run_times": {"this_property": ["HSE06 single point (12 atoms, 5×5×5 k-mesh, spin-polarised): 60 s on 16 vCPUs (Intel Xeon).", "HSE06 search for a lower state of the electrons (12 atoms, 5×5×5 k-mesh, spin-polarised): 13 min on 16 vCPUs (Intel Xeon).", "HSE06 single point with a search for the band edges (12 atoms, 5×5×5 k-mesh, spin-polarised): 67 s on 16 vCPUs (Intel Xeon).", "HSE06 single point with a search for the band edges, on a denser k-mesh (12 atoms, 7×7×7 k-mesh, spin-polarised): 3.0 min on 16 vCPUs (Intel Xeon).", "Together these used 4.7 vCPU-hours."]}}